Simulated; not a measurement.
{"fragment": "COOH", "formula": "CHO2", "covered_by": "acac*, 5 in the cell, or 3.1 a nm²", "abbreviations": {"acac": "acetylacetonate, C5H7O2"}, "face": "Ir(111)", "about": "Part of a network of reactions for the thermal atomic layer deposition of Ir on itself. The slab was cut from the crystal at rev-vdW-DF2's lattice (a = 3.859 Å), and is 11.1 Å thick, with its lowest 67% of atoms held. In rev-vdW-DF2's tests of this slab with Cl, CO and an adatom, a finer k-mesh than the energies' moved an energy of adsorption by up to 0.02 eV (1.0%), a wider cell (where the site was the same) by 0.05 eV (2.3%), and more held layers by 0.06 eV (2.9%), where the percentages are of those energies' mean size.", "method": "Plane-wave PAW DFT in our DFT code. rev-vdW-DF2 made the structures and vibrations, from starts that learned potentials proposed, and r²SCAN+rVV10, optB88-vdW and RPBE are single points on those structures. optB88-vdW is close kin to rev-vdW-DF2, so their agreement shows little. RPBE has no dispersion, so it binds large fragments too weakly, to the slab and to each other. A star marks what is adsorbed. Energies are electronic, with no zero-point energy unless they say so. PET-MAD ran with D3 dispersion. The slab is Ir150, with its lowest 100 atoms held, in a cell of 1.61 nm² by 30 Å, with a dipole correction. Its k-mesh is 2×2 shifted for structures and 3×3 shifted for energies, which are extrapolated from a Gaussian smearing of 0.2 eV. Each energy had a search for lower electronic states. rev-vdW-DF2's also tested for a magnet, and the other methods have spin only where it found one. In a bond or a structure the slab's atoms are marked (s) and the layer's (l), and z is from the slab's highest atom under the layer alone. Atoms count as bonded within 1.22 times the sum of their covalent radii plus 0.1 Å, and hollows of different stacking aren't told apart. Wavenumbers are with the slab held still, so by the reduced mass the stretch of a bond to one of its atoms is too low, by up to about half where that atom is much the lighter. The layer is held still too, so the stretch of a heavy atom's bond to one of its light atoms can be several times too low. The layer's copies are spectators, and whatever the equation names is added to them. Every structure has that same count, which stay whole on the slab but are arranged anew, and its energy is taken against the layer alone, as its own search arranged it, which needn't be the lowest way. What is added can squeeze the spectators into the rest of a small cell, which can cost more than on a wide face at this coverage. Only a metal atom that is added, bare or in a complex, may bond to spectators, and not if one of its ligands is their like. Any other bond to one counts as another species, and so as another step. Whether such a layer would form, or last at a process's temperature, isn't tested here.", "the_layer_alone_in_rev-vdW-DF2": {"copies_by_their_bonds": {"C to 1 Ir; O to 1 Ir (×2)": 3, "C to 1 Ir (×2); O to 1 Ir (×2)": 2}}, "known_errors": ["Against 9 binding energies of H, O and small molecules on Ru, Rh and Ir, derived from measurements, the mean absolute error was 0.33 eV (29% of the mean size) in rev-vdW-DF2, 0.49 (43%) in r²SCAN+rVV10, 0.33 (29%) in optB88-vdW and 0.29 (25%) in RPBE. In rev-vdW-DF2, all of them were too strong. RPBE's error is mostly that of NH₃ and two alkanes, which it binds too weakly or not at all. In rev-vdW-DF2, 7 differences between them of over 0.2 eV (0.61 on average) were 25% off, and 100% had the right sign. So rev-vdW-DF2 missed our pass mark (0.2 eV and 25%, with differences under 50% off and 85% right in sign). Trends between faces are barely tested. No measured case had a halogen, a precursor or a large ligand, or was on Mo or a compound.", "That check is of clean faces. Among spectators only two values were checked, water's binding among O on Ru and CO's barrier to burning among O on Rh (with 0.44 of a layer, against the measured 0.5), and the mean absolute error was 0.18 eV (20% of the mean size) in rev-vdW-DF2, 0.33 (37%) in r²SCAN+rVV10, 0.18 (21%) in optB88-vdW and 0.27 (30%) in RPBE. These are too few for a pass.", "A lower arrangement may exist. A fragment that is no step's reactant has seldom had such a start.", "Of 161 random states and tops on covered faces, a search twice as long from another seed found one lower by over 0.1 eV for 29 (18%), by 1.12 eV at most, and only a higher one for 25. It found one for 1 of the 2 that had none.", "In 14 random cases with no spin in the narrower cells, VASP's r²SCAN+rVV10 gave the saddles' heights over their two ends within 0.008 eV of this program's on average (1.0% of their mean size), and 0.04 eV at worst."], "search": "The learned potential PET-MAD relaxed 73 starts, and then 64 changes to the lowest. Some were set aside, as it bonded to a spectator (7 starts); two spectators came within bonding distance (2 starts); a spectator broke up (2 starts); it broke up (1 start). Another learned potential relaxed the lowest again. DFT relaxed 4 of the proposed structures.", "reaction": "2 H2O(g) + CH4(g) → COOH* + 3.5 H2(g)", "its_energy_eV": {"covered": {"rev-vdW-DF2": 1.57, "r²SCAN+rVV10": 1.53, "optB88-vdW": 1.52, "RPBE": 2.76, "range": "1.24 eV, 67% of their mean size (0.05 eV without RPBE)", "signs": "agree"}, "clean": {"rev-vdW-DF2": 1.02, "r²SCAN+rVV10": 1.05, "optB88-vdW": 0.98, "RPBE": 1.9}}, "rise_from_the_clean_face_eV": {"rev-vdW-DF2": 0.54, "r²SCAN+rVV10": 0.49, "optB88-vdW": 0.54, "RPBE": 0.86, "range": "0.37 eV, 61% of their mean size (0.05 eV without RPBE)", "signs": "agree"}, "in_rev-vdW-DF2": {"bonded": "O to 1 Ir; C to 1 Ir", "bonded_on_the_clean_face": "O to 1 Ir; C to 1 Ir", "bonds_to_the_slab_Å": {"O1–Ir(s)": [2.21], "C2–Ir(s)": [1.97]}, "own_bonds_Å": {"O1–C2": 1.27, "C2–O3": 1.36, "O3–H4": 0.98}, "bader_charge_e": -0.37, "bader_charges_e": {"O1": -1.08, "C2": 1.23, "O3": -1.09, "H4": 0.57}, "work_function_eV": {"the_layer_alone": 3.24, "with_it": 3.07}, "wavenumbers_cm-1": "125 160 229 299 370 538 605 693 1094 1212 1437 3479", "to_the_nearest_spectators_Å": ["H4–H(l) 2.44", "O1–O(l) 2.84", "C2–O(l) 2.84"], "structure_Å": "O1 0.00 0.00 1.96; C2 -0.54 -1.13 1.77; O3 -0.68 -1.90 2.88; H4 -1.09 -2.73 2.54; Ir(s) 0.25 0.64 -0.14; Ir(s) -1.11 -1.71 -0.03; H(l) -0.96 -4.83 3.77; O(l) 2.80 0.49 1.97; O(l) -2.58 0.85 1.94"}, "notes": ["Some of the clean face's values are from a cell of another width."], "notes_on_the_results": {"doubts": ["In rev-vdW-DF2 1 of 4 starts of COOH* didn't stay as they were. The lowest of those bonded to a spectator, or changed or pushed off one, 0.02 eV above the given state."]}, "run_times": ["a search for a fragment's layers with the learned potential PET-MAD (276 atoms): 7,503 s on 16 vCPUs (AMD EPYC).", "anneals by molecular dynamics, and relaxations with a learned potential, and not DFT (220 atoms): 168 s on one shared H100.", "relaxations with a learned potential, and not DFT, 2 runs (220 to 224 atoms): 3 to 5 s each on one shared H100.", "rev-vdW-DF2 relaxation of a slab in our DFT code, 9 runs (220 to 224 atoms): 433 to 1,259 s each on 16 vCPUs (AMD EPYC, Intel Xeon).", "a run of our DFT code that needed more memory (220 atoms): 724 s on 32 vCPUs (AMD EPYC).", "rev-vdW-DF2 single point on a slab in our DFT code, with a search for lower electronic states (220 atoms): 925 s on 60 vCPUs (Intel Xeon).", "a search for a fragment's poses with the learned potential PET-MAD (154 atoms): 1,000 s on 16 vCPUs (AMD EPYC).", "a search for a fragment's poses among spectators with the learned potential PET-MAD (224 atoms): 2,353 s on 16 vCPUs (Intel Xeon).", "rev-vdW-DF2 single point on a slab in our DFT code, with a search for lower electronic states, 2 runs (220 to 224 atoms): 922 to 3,268 s each on 32 vCPUs (AMD EPYC, Intel Xeon).", "r²SCAN+rVV10 single point on a slab in our DFT code, with a search for lower electronic states, 2 runs (220 to 224 atoms): 532 to 1,776 s each on 32 vCPUs (AMD EPYC, Intel Xeon).", "optB88-vdW single point on a slab in our DFT code, with a search for lower electronic states, 2 runs (220 to 224 atoms): 188 to 193 s each on 32 vCPUs (AMD EPYC, Intel Xeon).", "RPBE single point on a slab in our DFT code, with a search for lower electronic states, 2 runs (220 to 224 atoms): 128 to 143 s each on 32 vCPUs (AMD EPYC).", "rev-vdW-DF2 single point on a slab in our DFT code, with a search for lower electronic states (220 atoms): 176 s on 16 vCPUs (AMD EPYC).", "rev-vdW-DF2 force constants of an adsorbate by finite differences in our DFT code (224 atoms): 1,881 s on 16 vCPUs (Intel Xeon)."]}